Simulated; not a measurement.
{"formula": "Ti3Pt4Sb4", "space_group": "I-42m", "property": "band gap under pressure", "method": {"name": "r²SCAN, from cells of slightly less and more volume with the shape and atoms relaxed, at 0 K", "program": "dft", "known_error": "In our tests of r²SCAN on nine mostly stiff crystals without moments, the gap's dE/d ln V was on average 1.0 eV from the measured one and its dE/dP 7 meV per GPa, though a soft crystal's error per GPa can be many times that."}, "notes": ["The slopes leave out spin–orbit coupling, which can change them."], "caution": "Some of these results are doubtful; see the notes after them.", "structure": {"cell": {"a": 6.207, "c": 12.18}, "sites": [["Ti", "2a", 0, 0, 0], ["Ti", "4d", 0, 0.5, 0.25], ["Pt", "8i", 0.2319, 0.2319, 0.1309], ["Sb", "4c", 0, 0.5, 0], ["Sb", "4e", 0, 0, 0.2684]], "relaxed_in": "r²SCAN", "starting_structure": "a calculated one from the Open Quantum Materials Database"}, "values": {"gap_slope_with_pressure_meV_per_GPa": 4.6, "gap_slope_with_log_volume_eV": -0.61, "least_direct_gap_slope_with_log_volume_eV": -0.58, "hydrostatic_bulk_modulus_GPa": 134}, "ground_state": {"method": "r²SCAN", "program": "dft", "energy_above_hull_meV_per_atom": 0, "band_gap_eV": 0.9, "band_gap_with_spin_orbit_eV": 0.86, "magnetic_order": "none"}, "notes_on_the_results": {"notes": ["With 2% less and more volume (steps of 0.02 in ln V), and the shape and atoms relaxed, the pressure changes by +2.80 and −2.54 GPa, which is a bulk modulus of 134 GPa. Each 1% of volume changes a by 0.32% and c by 0.36%.", "The r²SCAN gap changes by +12 meV when squeezed and by −13 meV when stretched, so dE/d ln V is −0.61 eV and dE/dP is 4.6 meV per GPa.", "The least direct gap changes by +11 meV when squeezed and by −12 meV when stretched, so its dE/d ln V is −0.58 eV and its dE/dP is 4.4 meV per GPa.", "A slope of under 1 eV in the volume is within the method's error, so even its sign is unsure.", "The remaining notes are on the crystal's structure and ground state.", "Without spin–orbit coupling, a narrow gap in r²SCAN of a compound of Sb, Te, Hg or Tl can be too wide as well as too narrow."]}, "run_times": {"this_property": ["r²SCAN relaxation in a fixed cell, 5 runs (11 atoms, 200 k-points): from 9 s (1 step) to 19 s (4 steps) on 16 vCPUs (AMD EPYC), summing to 76 s.", "r²SCAN single point with band energies, 3 runs (11 atoms, 5×5×5 k-mesh, bands at 32 k-points): 32 to 34 s each on 4 vCPUs (AMD EPYC), summing to 99 s.", "Together these used 27 vCPU-minutes."]}}